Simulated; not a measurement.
{"molecule": "SnF2Br", "what": "The cross section and rate for the ionisation of bromodifluorotin by electrons, with its polarisability, in the gas", "formula": "BrF2Sn", "about": "Each species is calculated as one molecule in vacuum, in its lowest form found. Molecules are chosen to fill series, and some have never been made.", "series": ["The ions of MF2Br, in the gas", "The ions of SnBrX2, in the gas", "The ions of SnF2X, in the gas", "The ions of SnFₙBr, in the gas", "The ions of SnF₃₋ₙBrₙ, in the gas", "The ions of SnF2Brₙ, in the gas"], "method": {"structure": "The lowest form found of the neutral, a doublet, from starts that the learned potential OrbMol-v2 proposed. It was relaxed in ωB97X-D3(BJ), in PySCF.", "cross_section": "The binary-encounter-Bethe (BEB) model of Kim and Rudd (Phys. Rev. A 50, 3954), a formula with no fitted constant, on the binding and kinetic energies of Hartree–Fock orbitals from PySCF 2.15.1. Those are in def2-TZVP. The level with the largest share (90%) of the orbital that ωB97X-D3(BJ)'s ion lacks is moved to ωB97M-V's vertical ionisation energy, as is any that lies above that, and the others keep Hartree–Fock's energies, which are often too deep. The rates depend strongly on those levels, so they're rougher than the peak. It's the total over all the ions that a collision gives, but leaves out excitation followed by autoionisation. Orbitals of like energies are listed together. Atoms beyond Ne have that basis uncontracted, and SBKJC core potentials, after Huo and Kim (Chem. Phys. Lett. 319, 576). Ionisation from those cores is left out.", "on_G₀W₀'s_levels": "The same sum, on ωB97X-D3(BJ)'s orbitals in that basis, with their binding energies from PySCF's G₀W₀ (density-fitted, by analytic continuation), and with no level moved. Each estimates a band of the photoelectron spectrum, without spin–orbit coupling, though beyond about 20 eV a real band often breaks up into satellites. Levels that DFT puts deeper than 40 eV only keep DFT's energies, and are marked so. A level's make-up is Löwdin's, in the free atoms' orbitals. Each spin has levels of its own, which only roughly stand for the ion's multiplets.", "dipole_and_polarisability": "ωB97M-V without its VV10 term, in PySCF, with all electrons in x2c-TZVPPall and diffuse functions. The polarisability is the electronic part alone, from the dipole in small static fields."}, "checks_against_measurements": ["On 13 measured peak cross sections of main-group molecules (etchants, CO2 and halides of Si, Ga, Ge and Sn), BEB on Hartree–Fock's levels is off by a mean of 1.54 Å² (20.6%), and it misses the limits that were set beforehand (20% in values, 50% in their differences, and 85% of those with the right sign). Its mean signed error is -9.8%, and its largest is 3.71 Å². Its differences between related molecules are 38% off, and 10 of the 11 that are clearly not zero have the right sign. On those 13, BEB on G₀W₀'s levels is off by 22.7%, and misses the limits too. On 7 more (alcohols, oxides of nitrogen and C2H2), which are too few to judge, the two are off by 12.5% and 20.6%, or 16.1% and 19.5% with a rough value for SiMe4.", "The rates, and the cross sections away from the peak, aren't checked.", "On 240 measured photoelectron bands up to 20 eV, of 50 small closed-shell molecules with no metal (matched in order), G₀W₀ is off by a mean of 0.24 eV (1.6%) and at most 1.0 eV, which passes the limit of 3% that was set beforehand. On 58 measured first bands of closed shells, many with heavy atoms, G₀W₀ is off by a mean of 0.15 eV (1.3%) and at most 0.5 eV, which passes the limit of 3% that was set beforehand. Radicals' aren't checked.", "On 16 measured polarisabilities (of hydrides, halides, three metallocenes and OsO4), ωB97M-V is off by a mean of 0.31 Å³ (3.6%), which passes the limit of 6% that was set beforehand, as do its trends. It had no case like this one, so this counts as unchecked."], "vertical_ionisation_energy_eV": {"ωB97M-V": 10.25, "PBE0-D3(BJ)": 10.22, "r²SCAN-D4": 10.18, "B2GP-PLYP-D3(BJ)": 10.21, "CCSD(T)": 10.18}, "Hartree–Fock_orbitals_[binding_eV,kinetic_eV,electrons]": [[11.1, 23.5, 1, "moved to the ionisation energy"], [12.3, 18.1, 3], [12.6, 18.3, 1], [13.8, 28.3, 1], [15.1, 34.0, 1], [16.7, 83.0, 3], [17.1, 78.5, 4], [17.4, 76.7, 2], [17.9, 77.7, 1], [19.2, 58.2, 1], [20.1, 54.6, 1], [28.4, 12.9, 1], [29.0, 13.1, 1], [41.8, 104.2, 4], [714.7, 1013.5, 4]], "BEB_cross_section_Å²": {"12 eV": 0.131, "15 eV": 0.931, "20 eV": 2.66, "30 eV": 5.41, "50 eV": 7.74, "70 eV": 8.36, "100 eV": 8.29, "200 eV": 6.81, "500 eV": 4.14, "1000 eV": 2.55}, "its_peak": {"eV": 80, "Å²": 8.41}, "BEB_rate_coefficient_for_Maxwellian_electrons_m³_per_s": {"kT = 2 eV": {"value": 1.3e-16, "with_the_methods'_highest_and_lowest_ionisation_energies": [1.3e-16, 1.4e-16]}, "kT = 3 eV": {"value": 1.3e-15, "with_the_methods'_highest_and_lowest_ionisation_energies": [1.3e-15, 1.3e-15]}, "kT = 5 eV": {"value": 9.4e-15, "with_the_methods'_highest_and_lowest_ionisation_energies": [9.4e-15, 9.4e-15]}, "kT = 10 eV": {"value": 5.3e-14, "with_the_methods'_highest_and_lowest_ionisation_energies": [5.3e-14, 5.3e-14]}}, "on_G₀W₀'s_levels": {"G₀W₀_levels_[binding_eV,kinetic_eV,electrons,make-up]": [[10.4, 29.6, 1, "30% Sn 5s, 29% Br 4p"], [11.7, 19.4, 3, "95% Br 4p"], [11.9, 20.2, 1, "90% Br 4p"], [13.3, 44.4, 1, "48% Br 4p, 39% F 2p"], [13.9, 55.9, 1, "56% F 2p, 35% Br 4p"], [14.5, 84.6, 4, "99% F 2p"], [15.0, 68.3, 1, "80% F 2p"], [15.0, 75.1, 2, "90% F 2p"], [15.2, 61.2, 1, "69% F 2p"], [15.3, 75.5, 1, "89% F 2p"], [15.8, 77.7, 1, "91% F 2p"], [17.5, 50.0, 1, "55% F 2p, 28% Sn 5s"], [18.0, 45.5, 1, "48% F 2p, 35% Sn 5s"], [24.7, 13.3, 2, "88% Br 4s"], [35.6, 104.8, 4, "91% F 2s"], [673.2, 1012.9, 4, "100% F 1s", "DFT's"]], "BEB_cross_section_Å²": {"12 eV": 0.146, "15 eV": 1.12, "20 eV": 3.31, "30 eV": 6.35, "50 eV": 8.89, "70 eV": 9.54, "100 eV": 9.42, "200 eV": 7.7, "500 eV": 4.66, "1000 eV": 2.86}, "its_peak": {"eV": 78, "Å²": 9.58}, "BEB_rate_coefficient_for_Maxwellian_electrons_m³_per_s": {"kT = 2 eV": 1.6e-16, "kT = 3 eV": 1.6e-15, "kT = 5 eV": 1.1e-14, "kT = 10 eV": 6.3e-14}, "agreement": "Its first level, at 10.45 eV, is 2% above ωB97M-V's vertical ionisation energy without its spin–orbit shift. Its peak is 14% above that on Hartree–Fock's levels, and its rate at kT = 3 eV is 22% above theirs."}, "in_ωB97M-V": {"dipole_moment_D": 2.84, "mean_polarisability_Å³": 9.1}, "atoms_in_ωB97X-D3(BJ)_Å": "Sn 0.000 0.000 0.000; F 1.482 -0.937 -0.768; F 0.664 1.788 0.155; Br -0.371 -0.870 2.266", "run_times": ["ωB97X-D3(BJ) relaxations of a neutral species, with its vibrations, and its single points in four functionals and with spin–orbit coupling, and its ions at that structure, its Hartree–Fock orbitals and its dipole in small fields, in PySCF (4 atoms): 373 s on 4 vCPUs (AMD EPYC).", "ωB97X-D3(BJ) single points of a neutral and its cation, with the neutral's Hartree–Fock orbitals and G0W0 levels, in PySCF (4 atoms): 72 s on 4 vCPUs (Intel Xeon)."]}